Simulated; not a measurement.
{"formula": "BiSnSbO6", "space_group": "P-31c", "property": "relaxed structure and formation energy", "method": {"name": "r²SCAN", "program": "dft", "known_error": "On oxides and halides in our tests, it missed measured formation enthalpies by 0.07 eV per atom and volumes by 1% on average. Its competing phases and elements may have used any of our builds. Put on one zero, their energies agreed within 0.13 meV per atom in nine of ten, but about one magnetic run in fifty ended in another state."}, "notes": ["A learned potential took the relaxation's first steps, and DFT finished it. No distortion of lower symmetry was looked for, except any that an order of spins or orbitals brings, so the crystal may be unstable against one.", "The values with spin–orbit coupling rest on a further run, with no atom moved. All the others leave it out. In our tests on four compounds of Pb, formation energies lay 0.12 eV per atom below measured enthalpies on average without the coupling, and 0.03 below with it.", "The hull is built from a list of measured and predicted phases of these elements, in the same method. Most of those were relaxed by a learned potential and then loosely by DFT, which in a few left the potential's cell as it was.", "Without spin–orbit coupling, which lowers free atoms of Tl, Pb, Bi and Po, the cohesive energy is too high.", "Our list of phases has no other structure of this formula, so none was compared.", "With spin–orbit coupling a gap in r²SCAN is usually too narrow, so it needn't be nearer the real one than the gap without."], "structure": {"cell": {"a": 5.359, "c": 9.925}, "sites": [["Bi", "2b", 0, 0, 0], ["Sn", "2c", "1/3", "2/3", 0.25], ["Sb", "2d", "2/3", "1/3", 0.25], ["O", "12i", 0.0104, 0.3699, 0.6395]], "relaxed_in": "r²SCAN", "before_relaxation": {"source": "a calculated one from the Alexandria database", "space_group": "P-31c", "cell": {"a": 5.421, "c": 10.02}, "sites": [["Bi", "2b", 0, 0, 0], ["Sn", "2c", "1/3", "2/3", 0.25], ["Sb", "2d", "2/3", "1/3", 0.25], ["O", "12i", 0.0105, 0.369, 0.6388]]}}, "values": {"formation_energy_eV_per_atom": -1.604, "energy_above_hull_meV_per_atom": 29, "cohesive_energy_eV_per_atom": 4.4, "band_gap_eV": 2.77, "gap_is_direct": false, "least_direct_gap_eV": 3.16, "density_g_per_cm3": 7.34, "volume_Å3_per_atom": 13.71, "magnetic_order": "none", "formation_energy_with_spin_orbit_eV_per_atom": -1.536, "band_gap_with_spin_orbit_eV": 2.39, "least_direct_gap_with_spin_orbit_eV": 2.77, "dimensions_of_bonding": 3, "is_polar": false, "nearest_neighbours_Å": {"Sb–O": 1.99, "Sn–O": 2.07, "Bi–O": 2.4}, "neighbours": {"Bi": "6 O at 2.40 Å [BiO₆ octahedron]", "Sn": "6 O at 2.07 Å [SnO₆ octahedron, angles 79 to 94°]", "Sb": "6 O at 1.99 Å [SbO₆ octahedron, angles 83 to 93°]", "O": "1 Sb at 1.99 Å, 1 Sn at 2.07 Å (Sb–O–Sn 99°) and 1 Bi at 2.40 Å"}, "shortest_distances_of_other_pairs_Å": {"Sn–Sb": 3.09, "Bi–Sn": 3.97, "Bi–Sb": 3.97}, "lowest_mixture_of_other_formulas": [{"formula": "BiSbO4", "space_group": "C2/c", "share_of_atoms": 0.667, "formation_energy_eV_per_atom": -1.516, "structure_is_from": "the Materials Project"}, {"formula": "SnO2", "space_group": "P4_2/mnm", "share_of_atoms": 0.333, "formation_energy_eV_per_atom": -1.869, "structure_is_from": "the Materials Project"}], "energy_above_that_mixture_meV_per_atom": 29}, "measured": ["Measured on BiSnSbO6 (cubic pyrochlore, Fd-3m): band gap 2.83 eV (powder, UV-vis diffuse reflectance)."], "notes_on_the_results": {"notes": ["Through its 6 O, Bi shares corners with 6 Sn and 6 Sb. Through its 6 O, Sn shares edges with 3 Sb, and corners with 6 Bi. Through its 6 O, Sb shares edges with 3 Sn, and corners with 6 Bi.", "The formation energy is relative to rhombohedral Bi, grey Sn, rhombohedral Sb and O₂ molecules.", "The relaxed crystal is itself among the listed phases, one from Alexandria.", "No moments survive from a start with parallel spins.", "The band gap is indirect, from a point near k = (0.34, 0.33, 0.32) to Γ. The least direct gap lies at Γ. Here k is in the reciprocal axes of the conventional cell.", "Without spin–orbit coupling, a wide gap in r²SCAN of an oxide of Bi is typically within about 10% of the measured edge of absorption."]}, "run_times": {"relaxation_and_ground_state": ["The learned potential PET-MAD, first guess at the structure, which DFT may not use (18 atoms): 14 s on 4 vCPUs (AMD EPYC).", "r²SCAN single point, 3 runs (18 atoms): from 10 s (32 k-points) to 19 s (196 k-points) on 4 vCPUs (AMD EPYC), summing to 41 s.", "r²SCAN relaxation (18 atoms, 48 k-points, 5 steps): 10 s on 4 vCPUs (AMD EPYC).", "r²SCAN single point with band energies (18 atoms, 48 k-points, bands at 52 k-points): 7 s on 16 vCPUs (AMD EPYC).", "r²SCAN single point with band energies, 2 runs (18 atoms, 48 k-points): 9 s (bands at 15 k-points) and 14 s (bands at 21 k-points) on 4 vCPUs (AMD EPYC).", "r²SCAN+SOC single point with band energies, 2 runs (18 atoms, 32 k-points): 9 s (bands at 11 k-points) and 11 s (with a search for the band edges over many further k-points) on 16 vCPUs (AMD EPYC).", "Together these used 13 vCPU-minutes."]}}